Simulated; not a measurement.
{"formula": "LaAgSb2", "space_group": "P4/nmm", "property": "relaxed structure and ground state", "method": {"name": "MS2", "program": "VASP 6.6.1", "in_general": "The crystal is relaxed with density functional theory in VASP, a plane-wave PAW code, using MS2, a meta-GGA functional, with spin. DFT starts from a learned potential's guess (PET-MAD or PET-OMat) where that lies near the starting structure, and from the starting structure too where the guess goes far. A few collinear magnetic orders are tried wherever a moment survives, and the relaxation keeps the starting symmetry unless such an order lowers it. All this is at 0 K, for perfectly ordered crystals, without zero-point energy, spin–orbit coupling, a Hubbard U or long-range dispersion forces. VASP gives the energies, forces and stresses, and our own optimiser moves the atoms and the cell, with the stress corrected for the finite cutoff. In our tests, runs on one structure settled in states up to 0.17 eV per atom apart, and volumes were up to 8% too small."}, "structure": {"origin_choice": 2, "cell": {"a": 4.39, "c": 10.743}, "sites": [["La", "2c", 0.25, 0.25, 0.2591], ["Ag", "2a", 0.75, 0.25, 0], ["Sb", "2b", 0.75, 0.25, 0.5], ["Sb", "2c", 0.25, 0.25, 0.8315]], "relaxed_in": "MS2", "starting_structure": "a calculated one from the Materials Project", "before_relaxation": {"space_group": "P4/nmm", "origin_choice": 2, "cell": {"a": 4.403, "c": 11.067}, "sites": [["La", "2c", 0.25, 0.25, 0.263], ["Ag", "2a", 0.75, 0.25, 0], ["Sb", "2b", 0.75, 0.25, 0.5], ["Sb", "2c", 0.25, 0.25, 0.8333]]}}, "values": {"volume_Å3_per_atom": 25.88, "density_g_per_cm3": 7.86, "formation_energy_eV_per_atom": -0.799, "band_gap_eV": 0.0, "magnetic_order": "none"}, "notes_on_the_results": {"notes": ["Relaxed LaAgSb₂: space group P4/nmm, 8 atoms in the primitive cell, 25.88 Å³ per atom, 7.86 g/cm³", "Neighbours: La has 8 Sb (4 at 3.25 and 4 at 3.39 Å) and 4 Ag at 3.54 Å [distorted cuboctahedron]. Ag has 4 Sb at 2.85 Å, 4 Ag at 3.10 Å and 4 La at 3.54 Å. Sb1 has 4 Sb at 3.10 Å and 4 La at 3.39 Å. Sb2 has 4 Ag at 2.85 Å and 4 La at 3.25 Å.", "Formation energy: −0.799 eV per atom, from double hcp La (space group P6_3/mmc), fcc Ag (space group Fm-3m) and rhombohedral Sb (space group R-3m).", "Magnetism: no moments. No lower state came from starting with parallel spins.", "Band gap (MS2): none, so it is a metal. Its electrons could fill whole bands, but these overlap the next by at least 0.80 eV. The density of states at the Fermi level, averaged over about 0.1 eV, is 0.24 per eV per atom."]}, "run_times": {"this_calculation": ["VASP, MS2 single point, 4 runs (8 atoms): from 11 min (32 k-points, spin-polarised, light settings) to 20 min (256 k-points) on 4 vCPUs (AMD EPYC), summing to 60 min.", "The learned potential PET-OMat, finite-difference Hessian to precondition DFT's relaxation, 2 runs (8 atoms): 10 to 13 s each on 4 vCPUs.", "VASP, MS2 relaxation, 2 runs (8 atoms): 8.2 min (100 k-points, 5 steps) and 13 min (256 k-points, 4 steps) on 16 vCPUs (Intel Xeon).", "VASP, MS2 single point with band energies (8 atoms, 256 k-points, bands at 72 k-points): 9.7 min on 16 vCPUs (Intel Xeon).", "Together these used 12 vCPU-hours."]}}